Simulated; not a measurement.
{"formula": "Ca2MgWO6", "space_group": "P2_1/c", "property": "a calculation that gave no result", "of": {"calculation": "a search for hops in a learned potential", "settings": {"ion": "O", "by": "interstitial"}}, "method": {"name": "a search for hops in a learned potential, for the crystal as relaxed in r²SCAN", "program": "UPET 0.3.1, and the DFT code"}, "notes": ["The remaining notes are on the crystal's structure and ground state.", "In a wide-gap oxide of Ti, V, Nb, Ta, Mo or W, the gap in r²SCAN is typically 0 to 15% below the measured edge of absorption, by our tests."], "structure": {"cell": {"a": 5.402, "b": 5.556, "c": 9.396, "beta": 124.95}, "sites": [["Ca", "4e", 0.2362, 0.0509, 0.7478], ["Mg", "2a", 0, 0, 0], ["W", "2d", 0.5, 0, 0.5], ["O", "4e", 0.17, 0.1953, 0.4563], ["O", "4e", 0.2589, 0.7162, 0.4509], ["O", "4e", 0.3483, 0.0276, 0.2595]], "relaxed_in": "r²SCAN", "starting_structure": "a measured one from the Crystallography Open Database"}, "ground_state": {"method": "r²SCAN", "program": "dft", "energy_above_hull_meV_per_atom": 0, "magnetic_order": "none"}, "notes_on_the_results": {"notes": ["No barrier is given for interstitial O, since the search in the learned potential failed to reach the saddle of a hop that may decide the barrier, and a second search, in PET-OMat, gave no sound path either. So DFT had no sound path to calculate. The search ran in the learned potential PET-MAD, in a supercell of 80 atoms that repeats every 10.8 Å, with the crystal's lattice held. The interstitial and its saddles were then relaxed again in a cell of 320 atoms (15.5 Å), whose energies are given. The potential has no notion of charge. The interstitial can rest in several forms. Form A is at (0.80, 0.26, 0.15), with 1 W at 2.02 Å and 1 O at 1.44 Å. Form B, which is 0.02 eV lower, is at (0.48, 0.13, 0.29), with 1 W at 2.04 Å and 1 O at 1.45 Å. Form C, which is 0.02 eV higher, is at (0.57, 0.15, 0.03), with 1 W at 2.02 Å and 1 O at 1.44 Å. Form D, which is 0.12 eV higher, is at (0.12, 0.06, 0.47), with 1 W at 2.03 Å and 1 O at 1.44 Å. Form E, which is 0.22 eV higher, is at (0.55, 0.39, 0.21), with 1 W at 2.03 Å and 1 O at 1.44 Å. Form F, which is 0.34 eV higher, is at (0.11, 0.20, 0.35), with 1 W at 2.06 Å and 1 O at 1.43 Å. Energies are counted from the interstitial's lowest form. The interstitial's lowest hops are one from form A to form C, in which 2 atoms move together, by 0.91 and 0.85 Å, with its saddle at 0.38 eV; one from form D to form F, in which 2 atoms move, but not in step, by 0.84 and 0.82 Å, at 0.48 eV; one from form B to form E, in which 2 atoms move together, by 0.89 and 0.82 Å, at 0.60 eV; one from form A to form F, in which 2 atoms move, but not in step, by 2.79 and 0.84 Å, at 0.72 eV; one from form B to form A, in which 2 atoms move together, by 2.07 and 0.82 Å, at 0.85 eV. Of 40 candidate hops, 17 were followed to a saddle. The search dropped 3 of the 40 beforehand, for lying over about 5 eV halfway or for sliding to another resting place. As the potential relaxes them, without DFT, the hops that it followed to a saddle cross the crystal along b at 0.88 eV, which is at best an upper limit. That figure doesn't count as a value. Halfway along, and roughly relaxed by the potential in the smaller cell, 2 hops whose saddles weren't reached lie at 0.53 eV and 0.61 eV. The search broke down there, so that is no result. Their bands had their highest images at 10.07 eV and 12.55 eV when given up, which is no result either. The search was then repeated with PET-OMat as the potential. As the potential relaxes them, without DFT, the hops that it followed to a saddle cross the crystal along a at 0.70 eV, which is at best an upper limit. That figure doesn't count as a value. Halfway along, and roughly relaxed by the potential in the smaller cell, 2 hops whose saddles weren't reached lie at 0.37 eV and 0.45 eV. The search broke down there, so that is no result. Their bands had their highest images at 1.62 eV and 1.24 eV when given up, which is no result either. Every barrier, place, length and energy here, but the perfect crystal's, comes from structures that the learned potential relaxed and DFT didn't. Fixed settings of the search for hops, unless a run says otherwise: BFGS relaxes the defect's forms to 0.015 eV/Å or for 150 steps, whichever comes first. Each hop is first relaxed halfway along, in up to 5 of the roomiest ways past the atoms in between. Only hops that may bear on a barrier, and a few more, get a band, by one of those ways. Another way gets one only if its middle lies below that band's top, so a lower way can be missed. A band starts with 5 to 9 images between its ends, and has springs of 1 eV/Å² and the improved tangent. FIRE moves it to 0.3 eV/Å or for 25 steps, and then, with its top image climbing and looser limits for the others, to 0.04 eV/Å or for 80 steps. A band that passes a resting place is split there. A top image that hasn't settled is then moved on its own, by BFGS. A hop is given up if its ends relax to other places, if over 0.12 eV/Å is left on its top image, or if an atom jumps over 2.2 Å between images. In a larger cell BFGS relaxes each form and saddle to 0.01 eV/Å or for 110 steps, with a saddle kept from moving along its unstable mode, or along its band if none is found. It counts as lost there if its fastest atom's distance to one of its 4 nearest neighbours changes by over 0.3 Å. Any band still running 120 minutes into the search is stopped, and so is any relaxation at 180 minutes. Fixed settings of the denser bands in PET-MAD: up to 12 hops that still have no saddle, and may decide the easiest path or the barrier that was asked for, get such bands from two starts, and keep the lower. Those have 7 to 35 images between their ends, whatever number the run has set, and springs of 5 eV/Å². FIRE moves them whole for up to 250 steps, and only then do their top images climb, by BFGS. They are given up 220 minutes into the search, and in this potential the search's other two limits on time are 180 minutes longer than usual. Within one search, any second potential only recalculates the energies, with no atom moved, and its figures aren't given here."]}, "run_times": {"this_calculation": ["The learned potential PET-MAD, relaxations and nudged elastic bands for an interstitial's hops, then single points of the smaller cell in PET-OMat (81 atoms, at least 17 paths, minima and saddles relaxed again with 321 atoms): 4.1 h on 16 vCPUs (AMD EPYC).", "The learned potential PET-OMat, relaxations and nudged elastic bands for an interstitial's hops, then single points of the smaller cell in PET-MAD (81 atoms, at least 26 paths, minima and saddles relaxed again with 321 atoms): 4.1 h on 16 vCPUs (Intel Xeon).", "Together these used 132 vCPU-hours."]}}